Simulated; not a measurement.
{"formula": "CaCoRuGe2", "space_group": "I-4m2", "property": "magnetic moments under pressure", "method": {"name": "r²SCAN, from cells of slightly less and more volume with the shape and atoms relaxed, at 0 K", "program": "dft", "known_error": "In our tests of r²SCAN on three strongly magnetic metals, the net moment's fall with pressure was within 12% of the measured one in two of them, but three times too small in YFe₂, and in 29 crystals whose d ln m/d ln V was 1 or more, another meta-GGA found no magnetic order in half, and typically differed by a factor of two in the rest."}, "notes": ["The remaining notes are on the crystal's structure and ground state.", "r²SCAN puts the magnetic metals Cr, Fe and Co too low in energy beside many of their compounds, so one that has been made can seem unstable, most of all where that element is among its competing phases."], "caution": "The crystal's structure or ground state is in some doubt; see the notes after the results.", "structure": {"cell": {"a": 4.086, "c": 10.249}, "sites": [["Ca", "2a", 0, 0, 0], ["Co", "2c", 0, 0.5, 0.25], ["Ru", "2d", 0, 0.5, 0.75], ["Ge", "4e", 0, 0, 0.3689]], "relaxed_in": "r²SCAN", "starting_structure": "a calculated one, made by putting other elements into a structure from the Materials Project or the Crystallography Open Database and relaxing it with the learned potential PET-OMat"}, "values": {"log_moment_slope_with_log_volume": 11.2, "hydrostatic_bulk_modulus_GPa": 103}, "ground_state": {"method": "r²SCAN", "program": "dft", "energy_above_hull_meV_per_atom": 11, "magnetic_order": "antiferromagnetic", "kind_of_order_is_decided_in_this_method": false}, "notes_on_the_results": {"notes": ["With 2% less and more volume (steps of 0.02 in ln V), and the shape and atoms relaxed, in the same magnetic order, the pressure changes by +2.16 and −1.94 GPa, which is a bulk modulus of 103 GPa. Each 1% of volume changes a by 0.25% and c by 0.50%.", "The integral of the spin density's size, which is 0.17 μB per atom, changes by −26.42% when squeezed and by +18.57% when stretched, so d ln m/d ln V is 11.25.", "The remaining notes are on the crystal's structure and ground state.", "The magnetic order is undecided, since the lowest states are too close to rank with confidence. Only some starts reach its moments, and DFT often gives such a metal moments that the real one lacks, so this one's may not be real."]}, "run_times": {"this_property": ["r²SCAN relaxation in a fixed cell, 11 runs (10 atoms, 576 k-points, spin-polarised): from 41 s (3 steps) to 2.0 min (4 steps) on 16 vCPUs, summing to 14 min."]}}